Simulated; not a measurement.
{"formula": "Ca3Au4Ga4", "space_group": "Immm", "property": "plasma frequency and Fermi velocity", "method": {"name": "r²SCAN", "program": "The DFT code and BoltzTraP2 26.3.1", "known_error": "In our tests on 28 metals, its plasma frequencies missed the measured ones by 13% in the median and were mostly too high, most of all in the magnets Fe and FeSn, at 1.7 and 2.6 times the measured."}, "notes": ["BoltzTraP2 interpolated the bands from 1056 irreducible k-points. The sums over the Fermi surface are at 300 K, without spin–orbit coupling. The plasma frequency is Drude's, unscreened. All electrons are taken to have one mean free path λ, which isn't calculated. Correlations that make electrons heavier are left out."], "caution": "The crystal's structure or ground state is in some doubt; see the notes after the results.", "values": {"plasma_frequency_eV": 5.03, "rms_fermi_velocity_1e5_m_per_s": 6.98, "resistivity_times_mean_free_path_1e-16_ohm_m2": 14.4, "lowest_plasma_frequency_eV": 3.66, "highest_plasma_frequency_eV": 5.84, "resistivity_times_mean_free_path_along_best_axis_1e-16_ohm_m2": 11.0, "resistivity_times_mean_free_path_along_worst_axis_1e-16_ohm_m2": 26.1}, "structure": {"cell": {"a": 4.05, "b": 4.511, "c": 25.926}, "sites": [["Ca", "2a", 0, 0, 0], ["Ca", "4j", 0.5, 0, 0.3544], ["Au", "4i", 0, 0, 0.2559], ["Au", "4j", 0.5, 0, 0.0948], ["Ga", "4i", 0, 0, 0.4517], ["Ga", "4j", 0.5, 0, 0.1927]], "relaxed_in": "r²SCAN", "starting_structure": "a calculated one from the Alexandria database"}, "ground_state": {"method": "r²SCAN", "program": "dft", "energy_above_hull_meV_per_atom": 45, "magnetic_order": "none"}, "notes_on_the_results": {"notes": ["The plasma frequency is 5.84 eV along a, 5.32 along b and 3.66 along c, with a root mean square of 5.03. On their own k-mesh, these sums have 0.43 states per eV and atom at the Fermi level.", "The resistivity times λ is 11.0 × 10⁻¹⁶ Ω m² along a, 12.6 along b and 26.1 along c, with a harmonic mean of 14.4.", "The remaining notes are on the crystal's structure and ground state.", "Another structure of this formula, one from Alexandria in space group Immm too but with its atoms arranged differently, lies 43 meV per atom below the crystal."]}, "run_times": {"this_property": ["r²SCAN single point with band energies, 7 runs (11 atoms, 200 k-points): from 12 s (bands at 410 k-points) to 64 s (bands at 1,056 k-points) on 16 vCPUs, summing to 3.7 min.", "BoltzTraP2, band interpolation and Boltzmann transport, 4 runs (11 atoms): from 5 s (9 bands, 76 irreducible k-points) to 12 s (10 bands, 1,056 irreducible k-points) on 4 vCPUs (Intel Xeon), summing to 34 s.", "Together these used 61 vCPU-minutes."]}}